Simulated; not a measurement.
{"formula": "In4Te3", "space_group": "Pnnm", "property": "a calculation that gave no result", "of": "the gap in a hybrid that is tuned to an exact condition in this crystal", "method": {"name": "an optimally tuned hybrid, starting from the crystal as relaxed in r²SCAN+rVV10", "program": "Our DFT code; Quantum ESPRESSO 7.5 and the patched development version 8.0dev_s227 for the tuning; Wannier90 4.0.3", "in_general": "It is a PBE-based variant of Wing et al.'s hybrid (arXiv:2012.03278). Exact exchange has a share 1/ε∞ at long range. At short range it is tuned until removing an electron from a valence Wannier function costs its level's depth. Elements beyond Ni bring spin–orbit coupling. On 16 simple solids' measured cells, ours missed measured gaps by 0.13 eV on average, 0.4 at worst, allowing for omitted zero-point motion. Quantum ESPRESSO gives the energies, Wannier90 the function, pydefect the images' term and our DFT code the bands. Our own scripts find the share and the function's level and spread, and take spin–orbit coupling and off-mesh edges from a simpler hybrid."}, "notes": ["Its times may leave out other runs that it had begun."], "structure": {"cell": {"a": 12.838, "b": 15.713, "c": 4.454}, "sites": [["In", "4g", 0.0257, 0.1852, 0], ["In", "4g", 0.1063, 0.4292, 0], ["In", "4g", 0.1456, 0.0375, 0], ["In", "4g", 0.1554, 0.7145, 0], ["Te", "4g", 0.3525, 0.4241, 0], ["Te", "4g", 0.3598, 0.0961, 0], ["Te", "4g", 0.3628, 0.7758, 0]], "relaxed_in": "r²SCAN+rVV10", "starting_structure": "a measured one from the Crystallography Open Database"}, "notes_on_the_results": {"notes": ["The electrons did not reach self-consistency in the tuning's supercell."]}, "run_times": {"this_calculation": ["Quantum ESPRESSO and Wannier90, range-separated hybrid ΔSCF removal energy of a Wannier function, from a neutral and a charged supercell, with its SCF unconverged, 2 runs (reduced cutoffs): 4.8 to 5.1 h each on 16 vCPUs (Intel Xeon).", "Quantum ESPRESSO and Wannier90, range-separated hybrid ΔSCF removal energy of a Wannier function, from a neutral and a charged supercell (84 atoms, 1 k-point, reduced cutoffs): 4.5 h on 16 vCPUs (Intel Xeon).", "pydefect, image-charge correction: 3 s on 4 vCPUs (AMD EPYC)."]}}